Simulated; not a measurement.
{"formula": "TeO2", "space_group": "C2", "property": "Raman spectrum", "method": {"name": "harmonic modes at Γ, from force constants, Born charges and Raman tensors by perturbation theory in r²SCAN, with Placzek's formula for a powder's areas at 532 nm and 300 K, off resonance", "program": "The DFT code, with our own scripts for the modes, their symmetries and their areas", "known_error": "In our tests on 40 insulators, half of 110 measured Raman lines were met within 1.4%, and nine in ten within 7%; the line of largest area was the one that is measured strongest in 8 of 10 crystals (whose spectra we took from memory), and no efficiency was set against a measured one."}, "notes": ["Strongest means of largest area. Widths aren't calculated, and a narrow line may stand taller.", "Only a few kinds of bond are examined in naming a mode's motion, so it may also stretch others.", "Stability away from Γ wasn't calculated.", "The values leave out spin–orbit coupling.", "The remaining notes are on the crystal's structure and ground state.", "The gap in r²SCAN is typically 20 to 30% too narrow, by our tests."], "values": {"lines_allowed_by_symmetry": 15, "strongest_line_cm-1": 522, "strongest_line_percent_of_area": 36, "strongest_line_efficiency_1e-9_per_cm_per_sr": 700, "total_efficiency_1e-9_per_cm_per_sr": 2000, "lines": [{"frequency_cm-1": 104, "symmetry": "B", "area_percent_of_strongest": 10, "kinetic_energy_and_motion": "Te 76%, O 24%"}, {"frequency_cm-1": 157, "symmetry": "A", "area_percent_of_strongest": 11, "kinetic_energy_and_motion": "Te 82%, O 18%"}, {"frequency_cm-1": 176, "symmetry": "B", "area_percent_of_strongest": 13, "kinetic_energy_and_motion": "O 98%"}, {"frequency_cm-1": 181, "symmetry": "A", "area_percent_of_strongest": 21, "kinetic_energy_and_motion": "Te 67%, O 33%"}, {"frequency_cm-1": 201, "symmetry": "A", "area_percent_of_strongest": 12, "kinetic_energy_and_motion": "O 75%, Te 25%"}, {"frequency_cm-1": 238, "symmetry": "B", "area_percent_of_strongest": 14, "kinetic_energy_and_motion": "O 86%"}, {"frequency_cm-1": 257, "symmetry": "A", "area_percent_of_strongest": 8, "kinetic_energy_and_motion": "O 92%"}, {"frequency_cm-1": 281, "symmetry": "B", "area_percent_of_strongest": 6, "kinetic_energy_and_motion": "O 79%, Te 21%"}, {"frequency_cm-1": 322, "symmetry": "B", "area_percent_of_strongest": 10, "kinetic_energy_and_motion": "O 88%"}, {"frequency_cm-1": 480, "symmetry": "A", "area_percent_of_strongest": 24, "kinetic_energy_and_motion": "O 86%"}, {"frequency_cm-1": 522, "symmetry": "A", "area_percent_of_strongest": 100, "kinetic_energy_and_motion": "O 83%, Te 17%; stretches Te–O"}, {"frequency_cm-1": 574, "symmetry": "B", "area_percent_of_strongest": 4, "kinetic_energy_and_motion": "O 98%; stretches Te–O"}, {"frequency_cm-1": 650, "symmetry": "B", "area_percent_of_strongest": 10, "kinetic_energy_and_motion": "O 92%; stretches Te–O"}, {"frequency_cm-1": 692, "symmetry": "A", "area_percent_of_strongest": 35, "kinetic_energy_and_motion": "O 93%; stretches Te–O"}, {"frequency_cm-1": 782, "symmetry": "B", "area_percent_of_strongest": 4, "kinetic_energy_and_motion": "O 95%; stretches Te–O"}], "optical_modes_by_where_symmetry_allows_them": {"Raman and infrared": "7A + 8B"}, "mean_electronic_permittivity": 4.49}, "measured": ["Measured on TeO2 (alpha, tetragonal paratellurite, P41212): electronic permittivity 5.38 (single crystal, along c, 300 K, FT-IR reflectance)."], "structure": {"cell": {"a": 7.683, "b": 4.657, "c": 5.363, "beta": 95.55}, "sites": [["Te", "4c", 0.1365, 0, 0.2728], ["O", "2a", 0, 0.7901, 0], ["O", "2b", 0, 0.7952, 0.5], ["O", "4c", 0.1959, 0.214, 0.6871]], "relaxed_in": "r²SCAN", "starting_structure": "a calculated one from the Alexandria database"}, "ground_state": {"method": "r²SCAN", "program": "dft", "energy_above_hull_meV_per_atom": 35, "magnetic_order": "none"}, "notes_on_the_results": {"notes": ["In the vibration at 522 cm⁻¹, with the largest move of an atom taken as 0.1 Å, the first-order changes of length include +0.01 to +0.06 Å for Te–O (1.85 to 1.97 Å long, and changing most at 1.93).", "For the three strongest lines, the sites with at least 15% of the kinetic energy are: O2 (76%) and Te (17%) in the A line at 522 cm⁻¹; O3 (87%) in the A line at 692 cm⁻¹; O1 (75%) in the A line at 480 cm⁻¹. An element's sites are numbered in the structure's order.", "Polar modes are given at their transverse frequencies, with only the Raman area that is scattered within about 15 cm⁻¹ of those. Their longitudinal and oblique waves scatter at other frequencies, up to 790 cm⁻¹, and are left out of the lines, the total and the shares.", "The remaining notes are on the crystal's structure and ground state.", "The crystal lies 35 meV per atom above another structure of this formula, a measured one (COD 1520934) in space group P2_12_12_1.", "Another structure of this formula, a measured one (COD 1530871) in space group P4_32_12, lies 34 meV per atom below the crystal."]}, "run_times": {"this_property": ["r²SCAN DFPT Γ-point phonons, permittivity and Born charges with their ground state (6 atoms, 90 k-points, further k-points of its own for the field's response): 18 s on 16 vCPUs (AMD EPYC).", "r²SCAN DFPT Raman tensors and χ⁽²⁾ with their ground state (6 atoms, 48 k-points, 180-point k-mesh for the density and further k-points of its own for the field's response): 35 s on 16 vCPUs (Intel Xeon).", "Together these used 14 vCPU-minutes."]}}